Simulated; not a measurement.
{"formula": "Rh2CdIn", "space_group": "Fm-3m", "property": "plasma frequency and Fermi velocity", "method": {"name": "r²SCAN", "program": "The DFT code and BoltzTraP2 26.3.1", "known_error": "In our tests on 28 metals, its plasma frequencies missed the measured ones by 13% in the median and were mostly too high, most of all in the magnets Fe and FeSn, at 1.7 and 2.6 times the measured."}, "notes": ["BoltzTraP2 interpolated the bands from 120 irreducible k-points. The sums over the Fermi surface are at 300 K, without spin–orbit coupling. The plasma frequency is Drude's, unscreened. All electrons are taken to have one mean free path λ, which isn't calculated. Correlations that make electrons heavier are left out."], "values": {"plasma_frequency_eV": 5.32, "rms_fermi_velocity_1e5_m_per_s": 6.92, "resistivity_times_mean_free_path_1e-16_ohm_m2": 13.7}, "structure": {"cell": {"a": 6.386}, "sites": [["Rh", "8c", 0.25, 0.25, 0.25], ["Cd", "4a", 0, 0, 0], ["In", "4b", 0.5, 0.5, 0.5]], "relaxed_in": "r²SCAN", "starting_structure": "a calculated one from the Open Quantum Materials Database"}, "ground_state": {"method": "r²SCAN", "program": "dft", "energy_above_hull_meV_per_atom": 0, "magnetic_order": "none"}, "notes_on_the_results": {"notes": ["On their own k-mesh, these sums have 0.37 states per eV and atom at the Fermi level."]}, "run_times": {"this_property": ["r²SCAN single point with band energies, 3 runs (4 atoms, 9×9×9 k-mesh): from 4 s (bands at 47 k-points) to 6 s (bands at 320 k-points) on 4 vCPUs (AMD EPYC), summing to 14 s.", "BoltzTraP2, band interpolation and Boltzmann transport, 2 runs (4 atoms, 4 bands): 9 s (47 irreducible k-points) and 9 s (120 irreducible k-points) on 4 vCPUs (AMD EPYC).", "Together these used 2.1 vCPU-minutes."]}}